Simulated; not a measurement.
{"formula": "Eu2YTaO6", "space_group": "P2_1/c", "property": "effective masses", "method": {"name": "r²SCAN without spin–orbit coupling or phonons, as the bare bands' conductivity masses, averaged over each edge's carriers at 300 K", "program": "The DFT code and BoltzTraP2 26.3.1", "known_error": "We have no test on magnets or on bands as narrow as its holes', whose masses depend strongly on the functional, and whose real carriers often hop as small polarons."}, "notes": ["A carrier's mass is the harmonic mean over directions.", "The distance to the next band is the least at one k-point, among the states within 0.1 eV of the edge.", "The moments are held in their order, which a real crystal may have lost at 300 K. Another order, even of nearly the same energy, can halve or double a heavy mass.", "Values are capped at 50 mₑ. A heavier mass is only rough, and the interpolation's noise can make it far too light.", "r²SCAN puts europium's filled 4f states too high, so the holes here may be theirs where a real crystal's aren't.", "Coordinates of k are in the reciprocal axes of the conventional cell.", "The remaining notes are on the crystal's structure and ground state.", "r²SCAN can make the volume of a compound of divalent Eu 5% too small.", "r²SCAN puts europium's filled 4f states too high, so the real gap may be much wider than r²SCAN's.", "With spin–orbit coupling a gap in r²SCAN is usually too narrow, so it needn't be nearer the real one than the gap without.", "r²SCAN can choose the wrong magnetic order, or give one to a crystal that really has none."], "caution": "Some of these results are doubtful; see the notes after them.", "values": {"electron_mass_mₑ": 1.2, "electron_masses_by_direction_mₑ": {"along b": 0.9, "at 8° from [10−1]": 1.2, "at 27° from [101]": 1.5}, "electron_density_of_states_mass_mₑ": 1.2, "effective_density_of_conduction_states_at_300_K_per_cm3": 3.4e+19, "conduction_bottom_at": "Γ", "distance_to_the_next_conduction_band_of_its_spin_eV": 0.01, "hole_mass_mₑ": "over 50", "hole_masses_by_direction_mₑ": {"at 6° from a": "over 50", "along b": "over 50", "at 6° from the normal to the ab plane": "over 50"}, "hole_density_of_states_mass_mₑ": "over 50", "valence_top_at": "zone-boundary point k = (0, 0.5, 0.5)", "distance_to_the_next_valence_band_of_its_spin_eV": 0.0}, "structure": {"cell": {"a": 5.759, "b": 5.888, "c": 10.001, "beta": 124.89}, "sites": [["Eu", "4e", 0.2625, 0.0464, 0.7497], ["Y", "2a", 0, 0, 0], ["Ta", "2d", 0.5, 0, 0.5], ["O", "4e", 0.1729, 0.029, 0.2658], ["O", "4e", 0.2702, 0.6947, 0.0472], ["O", "4e", 0.3613, 0.2235, 0.0522]], "relaxed_in": "r²SCAN", "starting_structure": "a guess, made by putting other elements into another crystal's structure, and relaxing or resizing it with learned potentials"}, "ground_state": {"method": "r²SCAN", "program": "dft", "energy_above_hull_meV_per_atom": 0, "magnetic_order": "antiferromagnetic"}, "notes_on_the_results": {"notes": ["Spin–orbit coupling, which is left out, takes much of r²SCAN's gap, so the real masses may be far from these, and even several times lighter.", "Holes, whose edge lies at the zone-boundary point k = (0, 0.5, 0.5): 100 mₑ at 6° from a, 180 along b and 260 at 6° from the normal to the ab plane, with a harmonic mean of 160. Their density-of-states mass, with all bands and valleys, is 52 mₑ. Two bands of one spin meet at the edge, to within 5 meV.", "The gap of these bands, 0.59 eV, is well under HSE06's, 2.09, so their edges may be other states than the real ones, or have other shapes.", "The remaining notes are on the crystal's structure and ground state.", "Learned potentials relaxed some other structures of this formula and put them higher, and DFT didn't calculate them, so one may still be lower.", "Going by its formulas, the lowest mixture of competing phases holds more trivalent Eu than the crystal does. r²SCAN binds that ion too weakly, and so puts the crystal too low against that mixture."]}, "run_times": {"this_property": ["r²SCAN single point with band energies, 5 runs (20 atoms, 150 k-points, spin-polarised): from 68 s (bands at 63 k-points) to 2.7 min (bands at 320 k-points) on 16 vCPUs (Intel Xeon), summing to 10 min.", "BoltzTraP2, band interpolation and Boltzmann transport (20 atoms, 36 bands, 581 irreducible k-points): 11 s on 4 vCPUs (AMD EPYC).", "Together these used 2.7 vCPU-hours."]}}